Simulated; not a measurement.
{"formula": "Na3Cr2PuS6", "space_group": "C2/m", "property": "magnetic ground state among collinear orders", "method": {"name": "r²SCAN", "program": "dft", "known_error": "On compounds of Ce, Yb and the actinides in our tests, it told rightly whether a magnet has a net moment or is an antiferromagnet in 29 of 41, and gave moments to 30 of 43 that have no magnetic order."}, "notes": ["The moments are spins alone, and a site's is that within a sphere whose radius is about 0.4 of its atom's shortest bond.", "A label such as S1 counts that element's sites, in the structure's order.", "The values with spin–orbit coupling rest on a further run, with no atom moved and the spins started along c. All the others leave it out. A small change in an actinide's spin doesn't show that the coupling matters little.", "A partly filled 5f shell has several states in r²SCAN, and a calculation can end in one that is up to 0.1 eV per atom above the lowest, with another gap and another ranking of the magnetic orders.", "The moments on plutonium are the spins alone, without the orbital moment, which opposes the spin and is usually as large or larger. The real moments on plutonium, and their order, may be quite different, or they may vanish. With five 5f electrons plutonium's real moment is about 1 μB at most, and with six it is zero, so a larger spin here doesn't mean a larger real moment.", "r²SCAN puts the filled 5f levels of plutonium too high and the empty ones too low, so the real gap may be much wider than r²SCAN's.", "The ground state's two gaps alone don't show whether spin–orbit coupling has inverted the bands.", "With spin–orbit coupling a gap in r²SCAN is usually too narrow, unless the bands are inverted, so it needn't be nearer the real one than the gap without."], "caution": "Some of these results are doubtful; see the notes after them.", "structure": {"cell": {"a": 6.419, "b": 11.173, "c": 6.971, "beta": 108.49}, "sites": [["Na", "2a", 0, 0, 0], ["Na", "4g", 0, 0.339, 0], ["Cr", "4h", 0, 0.1672, 0.5], ["Pu", "2d", 0, 0.5, 0.5], ["S", "4i", 0.2066, 0, 0.7149], ["S", "8j", 0.2465, 0.1827, 0.2897]], "relaxed_in": "r²SCAN", "starting_structure": "a calculated one from the Alexandria database"}, "values": {"magnetic_order": "ferromagnetic", "kind_of_order_is_decided_in_this_method": false, "net_moment_μB_per_formula_unit": 11.0, "magnetisation_T": 0.54, "site_moments_μB": {"Cr": 2.89, "Pu": 4.66, "S1": -0.07, "S2": -0.08}, "with_spin_orbit": {"sizes_of_spin_moments_μB": {"Cr": 2.89, "Pu": 4.46}, "net_spin_moment_μB_per_formula_unit": 10.85}, "without_it_on_the_same_k_points": {"sizes_of_spin_moments_μB": {"Cr": 2.89, "Pu": 4.66}, "net_spin_moment_μB_per_formula_unit": 11.0}, "list_of_orders": [{"order": "spins opposed in none of the Cr–Cr pairs at 3.70 Å, none of the Cr–Pu pairs at 3.72 Å, all of the Cr–Cr pairs at 6.94 Å and all at 6.97 Å", "energy_meV_per_magnetic_atom": -0.4}, {"order": "parallel spins", "energy_meV_per_magnetic_atom": 0}, {"order": "spins opposed in half of the Cr–Cr pairs at 3.70 Å, 1/3 of the Cr–Pu pairs at 3.72 Å, half of the Cr–Cr pairs at 6.94 Å and none at 6.97 Å", "energy_meV_per_magnetic_atom": 15.0}, {"order": "Cr opposed to Pu (spins opposed in none of the Cr–Cr pairs at 3.70 Å, all of the Cr–Pu pairs at 3.72 Å, none of the Cr–Cr pairs at 6.94 Å and none at 6.97 Å)", "energy_meV_per_magnetic_atom": 18.1}, {"order": "spins opposed in all of the Cr–Cr pairs at 3.70 Å, 2/3 of the Cr–Pu pairs at 3.72 Å, none of the Cr–Cr pairs at 6.94 Å and all at 6.97 Å", "energy_meV_per_magnetic_atom": 19.7}]}, "ground_state": {"method": "r²SCAN", "program": "dft", "energy_above_hull_meV_per_atom": 44}, "notes_on_the_results": {"notes": ["By their coarse meshes of k-points, the list's energies can be several meV off.", "The magnetic order is undecided, since the lowest states are too close to rank with confidence. One of them has opposed spins and no net moment, and the values are for another.", "This is the lowest state found from 16 collinear starts. The list's distances and energies, per Cr or Pu atom, are from rougher runs with fewer k-points, on the structure relaxed from parallel spins. With the full k-points, and relaxed only where that promised a gain, the best other state lies 0.1 meV per Cr or Pu atom higher. The gap depends on the order: in r²SCAN and on the same k-points, another state, with opposed spins and no net moment, has a gap that is 0.16 eV wider. The list leaves out further states, from +15.3 up."]}}